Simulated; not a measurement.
{"formula": "MgF2", "space_group": "I4_1/amd", "property": "barrier to an ion's migration", "of": {"ion": "F", "charge": -1, "mechanism": "vacancy", "path": "the easiest that leads in all three directions"}, "method": {"name": "r²SCAN in a supercell, on paths from nudged elastic bands in the learned potential PET-MAD", "program": "The DFT code, with UPET 0.3.1 and ASE 3.30 for the paths", "known_error": "For halide vacancies in seven simple salts in our tests, plain r²SCAN missed measured barriers by about 0.15 eV on average, and made the fluorides' too low."}, "notes": ["The barrier is the least energy, above the lowest form of one isolated vacancy, at which the hops that were found join into one network in three directions. The energy to make the vacancy, its binding to other defects, and zero-point motion are left out.", "The supercell has 54 atoms and repeats every 9.5 Å, with the crystal's lattice held. The vacancy is made by removing F⁻, against a uniform background charge, so no polaron goes with it.", "The potential's own figures and the neighbours at the saddle come from structures that the learned potential PET-MAD relaxed and DFT didn't. The potential was trained on r²SCAN, and has no notion of charge.", "The search follows a limited number of forms and hops, and can miss a lower path.", "Fixed settings of the search for hops, unless a run says otherwise: BFGS relaxes the defect's forms to 0.015 eV/Å or for 150 steps, whichever comes first. Each hop is first relaxed halfway along, in up to 5 of the roomiest ways past the atoms in between. Only hops that may bear on a barrier, and a few more, get a band, by one of those ways. Another way gets one only if its middle lies below that band's top, so a lower way can be missed. A band starts with 5 to 9 images between its ends, and has springs of 1 eV/Å² and the improved tangent. FIRE moves it to 0.3 eV/Å or for 25 steps, and then, with its top image climbing and looser limits for the others, to 0.04 eV/Å or for 80 steps. A band that passes a resting place is split there. A top image that hasn't settled is then moved on its own, by BFGS. A hop is given up if its ends relax to other places, if over 0.12 eV/Å is left on its top image, or if an atom jumps over 2.2 Å between images. In a larger cell BFGS relaxes each form and saddle to 0.01 eV/Å or for 110 steps, with a saddle kept from moving along its unstable mode, or along its band if none is found. It counts as lost there if its fastest atom's distance to one of its 4 nearest neighbours changes by over 0.3 Å. Any band still running 120 minutes into the search is stopped, and so is any relaxation at 180 minutes.", "Fixed settings of the denser bands in PET-MAD: up to 12 hops that still have no saddle, and may decide the easiest path or the barrier that was asked for, get such bands from two starts, and keep the lower. Those have 7 to 35 images between their ends, whatever number the run has set, and springs of 5 eV/Å². FIRE moves them whole for up to 250 steps, and only then do their top images climb, by BFGS. They are given up 220 minutes into the search, and in this potential the search's other two limits on time are 180 minutes longer than usual.", "Fixed settings of DFT's correction of a hop: it takes up to 10 quasi-Newton steps, which start from the potential's force constants and move no atom over 0.2 Å. They end once the next is predicted to change the energy by under 0.02 eV, or 0.06 after the last that is allowed, and that change is added. A saddle whose first forces reach 0.15 eV/Å (rms) is also tested by a step off it, if any step is left.", "The remaining notes are on the crystal's structure and ground state.", "The gap of a halide in r²SCAN is typically 25 to 35% too narrow, by our tests."], "caution": "Some of these results are doubtful; see the notes after them.", "structure": {"origin_choice": 2, "cell": {"a": 3.879, "c": 9.546}, "sites": [["Mg", "4a", 0, 0.75, 0.125], ["F", "8e", 0, 0.25, 0.0861]], "relaxed_in": "r²SCAN", "starting_structure": "a calculated one from the Alexandria database"}, "values": {"barrier_in_all_three_directions_eV": 0.95, "hops_calculated_in_DFT": [{"between": "two F sites", "length_Å": 2.84, "saddle_above_the_lowest_form_eV": 0.95}], "neighbours_of_the_moving_ion": {"at_the_limiting_saddle": "1 Mg at 1.85 Å and 6 F at 2.66 to 2.99 Å", "nearest_other_atom_there": "Mg at 2.85 Å", "nearest_Mg_there_had_they_not_moved": "1.70 Å", "nearest_Mg_when_it_is_on_its_lattice_site": "3 at 1.97 to 2.02 Å"}, "by_the_learned_potential_alone": {"barrier_in_all_three_directions_without_size_correction_eV": 0.97, "energies_along_the_limiting_hop_without_size_correction_eV": [0.0, 0.21, 0.71, 0.97, 0.69, 0.17, 0.01], "limiting_hop_bows_by_Å": 0.3}}, "ground_state": {"method": "r²SCAN", "program": "dft", "energy_above_hull_meV_per_atom": 41, "magnetic_order": "none"}, "notes_on_the_results": {"notes": ["For the vacancy and the saddle, DFT's energy is that of a structure which the potential relaxed and DFT didn't, since DFT's forces on it were already small. The path also needs 1 other kind of hop, with a lower saddle, which this calculation left to the potential.", "The barrier isn't corrected for the strain between the defect and its periodic copies, which is often worth 0.1 eV. The potential's correction, from a cell of 324 atoms (16.5 Å), wasn't applied, since its energies shift there against each other by up to 0.12 eV, which for an anion's vacancy may come from a change of its charge in the potential, and not from strain.", "On the potential's vacancy and saddle, r²SCAN found forces of 0.05 eV/Å (rms), for which the change from relaxing, under 0.02 eV, was only estimated.", "Of 7 candidate hops, the potential has a finished band for each. With no correction for the cell's size, it has the limiting hop's top at 0.97 eV. The lowest hops that this calculation left to the potential are one of 2.54 Å in the ac plane, with its top at 0.23 eV; one of 3.08 Å along ⟨201⟩, at 1.35 eV; one of 3.68 Å in the bc plane, at 1.74 eV.", "The easiest path, which crosses the crystal along a, or along a like direction in a separate row, takes 0.19 eV, by a calculation that rests partly on structures which only the potential relaxed.", "In the supercell the potential has 0.23 eV for the saddle that limits its own easiest path, and on the same structures, with no atom moved, a second potential, PET-OMat, has 0.36 eV.", "The remaining notes are on the crystal's structure and ground state.", "The crystal lies 41 meV per atom above another structure of this formula, one from the Materials Project in space group P4_2/mnm."]}, "run_times": {"this_property": ["The learned potential PET-MAD, relaxations and nudged elastic bands for a vacancy's hops, then single points of the smaller cell in PET-OMat (53 atoms, at least 7 paths, minima and saddles relaxed again with 323 atoms): 14 min on 16 vCPUs (Intel Xeon).", "The learned potential PET-MAD, finite-difference Hessian to precondition DFT's steps, 2 runs (53 atoms): 43 to 57 s each on 4 vCPUs.", "r²SCAN single point, 2 runs (53 atoms, 1 k-point, charged cell): 20 to 21 s each on 4 vCPUs (Intel Xeon).", "Together these used 3.8 vCPU-hours."]}}